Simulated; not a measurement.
{"subject": "Diffusion of one Au adatom on monolayer 1T-ZrS₂", "series": ["Adatoms on monolayer 1T-ZrS₂, in which the adatom changes", "Au adatoms on free-standing monolayers, in which the monolayer changes"], "substrate": "The cell has Zr₁₆S₃₂ and one adatom, in 14.71 × 14.71 Å at 60°, and is 18.4 Å high. The sheet is free-standing, with no atom held, and its unstrained r²SCAN+rVV10 lattice constant is 3.678 Å. The clean slab was relaxed in each semilocal method, also from one random shake, which found nothing lower by over 0.02 eV.", "method": {"r²SCAN+rVV10": "Plane-wave PAW in the DFT code, with a cutoff of 450 eV (the middle of a smooth one), 2 × 2 k-points centred on Γ, Gaussian smearing of 0.01 eV extrapolated to zero, and a dipole correction. Spin is collinear, with a free moment. Each site and saddle is converged to 0.03 eV/Å on DFT's own forces, and each saddle's DFT curvature along its path is negative or nearly zero, unless a doubt says otherwise. Forces had an SCF tolerance of 1e-6 eV an atom, which is looser than the default. Each energy had the default, and the program's search for lower electronic states.", "rev-vdW-DF2": "Converged in the same way at its own lattice constant (-0.4%), with a cutoff of 420 eV. Its points began at r²SCAN+rVV10's, and it had no search of its own for other sites or paths.", "PBEsol": "Converged in the same way at its own lattice constant (-1.2%), with a cutoff of 420 eV. Its points began at r²SCAN+rVV10's, and it had no search of its own for other sites or paths.", "HSE06+D3(BJ)": "Single points on r²SCAN+rVV10's structures, at 420 eV, with the search for lower electronic states. D3 has its published weights, under which its coefficients can jump along a path, so the barriers are HSE06's without it. Only each route's highest saddle was repeated.", "search": "The learned potential PET-MAD-S v1.6.0 and then PET-OMat-S v1.0.0, corrected to this case's 20 r²SCAN+rVV10 points, proposed the structures. From 8 unlike places it found 4 sites and traced 2 paths between sites. Exchange with the surface's atoms isn't covered. Every energy here is DFT's, but which sites a saddle joins, and the stability of each point in other directions, rest on that corrected potential.", "left_out": "The energies have no zero-point or thermal part, and no spin–orbit coupling. The cell is neutral, and the surface has no defects but those named."}, "known_errors": ["Against 87 measured barriers on flat faces, mostly of metals, r²SCAN+rVV10's median error is 26% (0.08 eV), more often too high than too low, which misses our mark of 20%. Between cases that share an adatom or a substrate and differ by over 0.1 eV, it has the right order in 169 of 186 pairs, with a mean error of 47% of the mean difference. The measurements have errors too, and those of different laboratories sometimes differ severalfold. Only 9 of them aren't on metals (Ge(001), Si(001), TiO2(110), graphene), and there the median error is 31% (0.09 eV), or 26% in PBEsol.", "Against 26 measured adsorption energies of metal atoms, nearly all on metals, r²SCAN+rVV10's median error is 26% (0.53 eV; always guessing the measured median gives 15%), and it binds too strongly in 21. That misses our mark of 10%.", "A harder search from other starts, begun on another potential, was made for 10 random cases of this sort. It changed 1 of 8 barriers by over 0.03 eV (+0.03 eV), and 1 more had a value in only one of the searches. Rearranged structures are only met by chance, and it met one over 0.1 eV below the usual search's lowest in none of those cases. In one its lowest site was 0.4 eV (15%) higher.", "In 5 random cases on sheets, a wider cell changed barriers by a mean of 0.01 eV (2% of their mean size) and at most 0.02 eV, and adsorption energies by a mean of 0.03 eV (1% of their mean size) and at most 0.08 eV. In 1 case the larger cell gave no barrier."], "meanings": "An adsorption energy is from the clean slab and the free atom, and is negative where the atom binds. A barrier for hopping is the highest saddle on the lowest route that was found from the adatom's lowest site to a copy of it, less that site's energy. A structure counts as rearranged, and not as a site, if an atom of the slab has left its place, or if the adatom lies over 2 Å below where it would touch the slab from above (by covalent radii).", "doubts": ["Some of these results are doubtful; see the notes after them."], "energies_eV": {"barrier for hopping, in the easiest direction": {"r²SCAN+rVV10": 0.268, "rev-vdW-DF2": 0.245, "PBEsol": 0.365, "HSE06": 0.253}, "adsorption energy": {"r²SCAN+rVV10": -1.698, "rev-vdW-DF2": -1.575, "PBEsol": -2.206, "HSE06+D3(BJ)": -1.478}}, "agreement_between_methods": ["The barrier for hopping spans 0.120 eV among these 4 methods, or 42% of their mean size.", "The adsorption energy spans 0.728 eV among these 4 methods, or 42% of their mean size.", "They agree on the sign of each energy that more than one of them gives."], "rates_per_second": {"about": "At 25, 100, 250 and 400 °C, for crossing one copy of that saddle from the site that its barrier counts from, by transition-state theory with no tunnelling or recrossing. Every method takes r²SCAN+rVV10's prefactors, which treat the adatom alone, on a held slab, as a quantum harmonic oscillator. The prefactors haven't been checked against measurements, and an error of 0.1 eV in a barrier changes a rate 49-fold at 25 °C and 5.6-fold at 400 °C.", "hopping, in the easiest direction": {"prefactor": "1.8e12, 1.8e12, 1.8e12, 1.8e12 (from vibrations of 2.3, 2.9 and 2.9 THz at the site, and 2.7 and 3.9 THz across the saddle)", "r²SCAN+rVV10": "5.4e7, 4.4e8, 4.8e9, 1.8e10", "rev-vdW-DF2": "1.3e8, 9.0e8, 8.0e9, 2.7e10", "PBEsol": "1.2e6, 2.2e7, 5.6e8, 3.4e9", "HSE06": "9.7e7, 7.0e8, 6.7e9, 2.3e10", "fastest_over_slowest": "1.1e2, 42, 14, 7.9"}}, "routes_in_r²SCAN+rVV10": {"barrier for hopping, in the easiest direction": "Routes of this height span the whole plane. On the corrected potential one of them has 3 moves, of 1.0, 1.7 and 1.0 Å, and advances by (-3.7, 0.0) Å."}, "sites_and_saddles_in_r²SCAN+rVV10": {"lowest site": {"place": "the site above a chalcogen of the lower plane", "nearest_neighbours_A": "3 S at 2.39, 3 Zr at 3.01", "height_over_the_clean_slab's_outermost_atom_A": 0.7, "most_displaced_atom_of_the_slab": "S, by 0.23 Å", "adatom's_Bader_charge_e": 0.1, "adatom's_Hirshfeld_moment_muB": 0.0, "cell's_moment_muB": 0.5, "atoms_around_the_adatom_A": "Au 0.00 0.00 0.00; S 2.01 -1.16 -0.58; S 0.00 2.32 -0.58; S -2.01 -1.16 -0.58; Zr 0.00 -2.17 -2.08; Zr -1.88 1.09 -2.08; Zr 1.88 1.09 -2.08; S 0.00 0.00 -3.45"}, "saddle of the hop": {"energy_over_the_lowest_site_eV": 0.268, "nearest_neighbours_A": "1 S at 2.27, 2 S at 2.56, 1 Zr at 2.73", "height_over_the_clean_slab's_outermost_atom_A": 0.74, "most_displaced_atom_of_the_slab": "S, by 0.83 Å", "adatom's_Bader_charge_e": 0.12, "adatom's_Hirshfeld_moment_muB": 0.0, "adatom's_rough_share_of_the_motion_along_the_path": 0.88, "atoms_around_the_adatom_A": "Au 0.00 0.00 0.00; S 1.96 1.13 -0.21; S -2.31 0.72 -0.84; S -0.53 -2.36 -0.84; Zr -0.65 -0.37 -2.62; Zr 1.45 2.97 -1.97; Zr 3.30 -0.22 -1.97; S -0.48 3.96 -0.65; S 3.19 -2.40 -0.65; S 1.49 -1.25 -3.55; S -0.34 1.91 -3.55"}, "other site 1": {"energy_over_the_lowest_site_eV": 0.015, "nearest_neighbours_A": "1 S at 2.26, 1 S at 2.33, 1 Zr at 2.77, 1 Zr at 3.17", "height_over_the_clean_slab's_outermost_atom_A": 0.66, "most_displaced_atom_of_the_slab": "S, by 0.90 Å, with its neighbours 1 Au at 2.26, 1 Zr at 2.60, 1 Zr at 2.62 Å", "adatom's_Bader_charge_e": 0.05, "adatom's_Hirshfeld_moment_muB": 0.0, "atoms_around_the_adatom_A": "Au 0.00 0.00 0.00; S 2.25 0.19 -0.07; S -2.24 -0.10 -0.63; Zr -0.42 -1.27 -2.43; Zr 1.65 2.06 -1.77; S -0.30 3.20 -0.54; S -0.31 -3.20 -0.77; S -0.14 1.04 -3.39; Zr -2.08 2.10 -2.08; Zr 3.54 -1.10 -1.96"}, "other site 2": {"energy_over_the_lowest_site_eV": 0.254, "place": "the site above Zr", "nearest_neighbours_A": "3 S at 2.48, 1 Zr at 2.78", "height_over_the_clean_slab's_outermost_atom_A": 1.15, "most_displaced_atom_of_the_slab": "Zr, by 0.19 Å", "adatom's_Bader_charge_e": 0.23, "adatom's_Hirshfeld_moment_muB": 0.0, "cell's_moment_muB": 0.5, "atoms_around_the_adatom_A": "Au 0.00 0.00 0.00; S 0.00 -2.21 -1.12; S -1.91 1.11 -1.12; S 1.91 1.11 -1.12; Zr 0.00 0.01 -2.78; S -3.66 -2.11 -1.13; S 3.66 -2.11 -1.13; S 0.00 4.23 -1.13"}}, "clean_surface": {"band_edges_on_a_Γ_centred_3x3_mesh_from_the_vacuum_eV": {"r²SCAN+rVV10": [-6.8, -5.26], "HSE06+D3(BJ)": [-7.11, -5.08]}, "the_same_at_the_k_points_of_the_adatom's_runs,_which_can_miss_the_edges": {"r²SCAN+rVV10": [-6.8, -5.27], "HSE06+D3(BJ)": [-7.11, -5.08]}}, "free_atom": {"moment_muB": {"r²SCAN+rVV10": 1.0, "rev-vdW-DF2": 1.0, "PBEsol": 1.0, "HSE06+D3(BJ)": 1.0}}, "notes_on_the_results": {"doubts": ["In r²SCAN+rVV10 the lowest site, saddle of the hop, other site 1 and other site 2 have partly filled or nearly touching levels, so the energy and moment there may depend on the cell and the k-mesh, and no polaron was sought.", "For the lowest site and saddle of the hop, the program warned in HSE06+D3(BJ) of excitonic instability.", "For the lowest site and saddle of the hop, the program warned in HSE06+D3(BJ) that the state's uneven filling of the k-points may be an artefact of exact exchange.", "In HSE06+D3(BJ) the lowest site and saddle of the hop have partly filled or nearly touching levels, so the energy and moment there may depend on the cell and the k-mesh, and no polaron was sought."]}, "run_times": ["r²SCAN+rVV10 scan of a sheet's lattice constant in the DFT code (3 atoms): 15 s on 8 vCPUs (AMD EPYC).", "r²SCAN+rVV10 relaxation of a clean slab (48 atoms): 91 s on 16 vCPUs (AMD EPYC).", "search for sites and paths on the learned potential PET-MAD-S v1.6.0 (49 atoms): 98 s on 8 vCPUs (AMD EPYC).", "r²SCAN+rVV10 single points that steer the search in the DFT code, 5 runs (49 atoms): 11 to 16 s each on one H100.", "search for sites and paths on the learned potential PET-OMat-S v1.0.0, corrected to the DFT points so far, 3 runs (49 atoms): 81 to 113 s each on 8 vCPUs (AMD EPYC).", "r²SCAN+rVV10 points that settle a minimum, and its search for lower states, in the DFT code, 3 runs (49 atoms): 23 to 43 s each on one H100.", "r²SCAN+rVV10 points that settle a saddle, and its search for lower states, in the DFT code, 2 runs (49 atoms): 29 to 30 s each on one H100.", "r²SCAN+rVV10 single point of a clean slab, with the search for lower states, in the DFT code (48 atoms): 91 s on 16 vCPUs (AMD EPYC).", "r²SCAN+rVV10 states of a free atom in the DFT code (1 atoms): 21 s on 8 vCPUs (AMD EPYC).", "r²SCAN+rVV10 single point of a clean slab, for its band edges, in the DFT code (48 atoms): 8 s on one H200.", "r²SCAN+rVV10 single points for the adatom's vibrations in the DFT code, 2 runs (49 atoms): 17 to 21 s each on one H100.", "rev-vdW-DF2 scan of a sheet's lattice constant in the DFT code (3 atoms): 20 s on 8 vCPUs (AMD EPYC).", "rev-vdW-DF2 relaxation of a clean slab, 2 runs (48 atoms): 13 to 60 s each on 16 vCPUs (AMD EPYC).", "rev-vdW-DF2 single point of a clean slab, with the search for lower states, in the DFT code (48 atoms): 45 s on 16 vCPUs (AMD EPYC).", "rev-vdW-DF2 states of a free atom in the DFT code (1 atoms): 17 s on 8 vCPUs (AMD EPYC).", "rev-vdW-DF2 points that settle a minimum, and its search for lower states, in the DFT code, 3 runs (49 atoms): 20 to 28 s each on one H100.", "rev-vdW-DF2 points that settle a saddle, and its search for lower states, in the DFT code (49 atoms): 26 s on one H100.", "PBEsol scan of a sheet's lattice constant in the DFT code (3 atoms): 11 s on 8 vCPUs (AMD EPYC).", "PBEsol relaxation of a clean slab, 2 runs (48 atoms): 12 to 39 s each on 16 vCPUs (AMD EPYC).", "PBEsol single point of a clean slab, with the search for lower states, in the DFT code (48 atoms): 30 s on 16 vCPUs (AMD EPYC).", "PBEsol states of a free atom in the DFT code (1 atoms): 10 s on 8 vCPUs (AMD EPYC).", "PBEsol points that settle a minimum, and its search for lower states, in the DFT code, 3 runs (49 atoms): 21 to 29 s each on one H100.", "PBEsol points that settle a saddle, and its search for lower states, in the DFT code (49 atoms): 24 s on one H100.", "HSE06+D3(BJ) single point of a clean slab, with the search for lower states, in the DFT code (48 atoms): 27 s on one H200.", "HSE06+D3(BJ) states of a free atom in the DFT code (1 atoms): 19 s on 8 vCPUs (AMD EPYC).", "HSE06+D3(BJ) single point of a clean slab, for its band edges, in the DFT code (48 atoms): 14 s on one H200.", "HSE06+D3(BJ) single points, with the search for lower states, in the DFT code (49 atoms): 56 s on one H100."]}